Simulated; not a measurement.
{"formula": "KTi2V3O12", "space_group": "R-3c", "property": "relaxed structure and formation energy", "method": {"name": "r²SCAN", "program": "dft", "known_error": "On oxides and halides in our tests, it missed measured formation enthalpies by 0.07 eV per atom and volumes by 1% on average. Its competing phases and elements may have used any of our builds. Put on one zero, their energies agreed within 0.13 meV per atom in nine of ten, but about one magnetic run in fifty ended in another state."}, "notes": ["A learned potential took the relaxation's first steps, and DFT finished it. No distortion of lower symmetry was looked for, except any that an order of spins or orbitals brings, so the crystal may be unstable against one.", "The hull is built from a list of measured and predicted phases of these elements, in the same method. Most of those were relaxed by a learned potential and then loosely by DFT, which in a few left the potential's cell as it was.", "In our tests the cohesive energies of 22 transition metals missed by 0.4 eV per atom on average, and a compound carries its elements' errors in proportion.", "A label such as O1 counts that element's sites, in the structure's order.", "The formation energy is relative to bcc K, ω-Ti (lower in r²SCAN than its usual form), bcc V and O₂ molecules.", "Our list of phases has no other structure of this formula, so none was compared.", "In our tests on thirteen oxides of pentavalent V, the gap in r²SCAN was from 13% narrower than the measured one to 30% wider, and more often wider."], "structure": {"cell": {"a": 8.931, "c": 23.778}, "sites": [["K", "6b", 0, 0, 0], ["Ti", "12c", 0, 0, 0.1456], ["V", "18e", 0.2808, 0, 0.25], ["O", "36f", 0.0299, 0.1872, 0.9039], ["O", "36f", 0.0429, 0.1955, 0.1925]], "relaxed_in": "r²SCAN", "before_relaxation": {"source": "a guess, made by putting other elements into another crystal's structure, and relaxing or resizing it with learned potentials", "space_group": "R-3c", "cell": {"a": 8.964, "c": 23.825}, "sites": [["K", "6b", 0, 0, 0], ["Ti", "12c", 0, 0, 0.1454], ["V", "18e", 0.2815, 0, 0.25], ["O", "36f", 0.0296, 0.1862, 0.9039], ["O", "36f", 0.0426, 0.1957, 0.1922]]}}, "values": {"formation_energy_eV_per_atom": -2.809, "energy_above_hull_meV_per_atom": 0, "cohesive_energy_eV_per_atom": 6.05, "band_gap_eV": 2.5, "gap_is_direct": false, "least_direct_gap_eV": 2.67, "density_g_per_cm3": 2.91, "volume_Å3_per_atom": 15.21, "magnetic_order": "none", "dimensions_of_bonding": 3, "is_polar": false, "nearest_neighbours_Å": {"V–O": 1.7, "Ti–O": 1.94, "K–O": 2.76}, "neighbours": {"K": "6 O at 2.76 Å", "Ti": "6 O (3 at 1.94 and 3 at 1.95 Å) [TiO₆ octahedron]", "V": "4 O (2 at 1.70 and 2 at 1.71 Å) [VO₄ tetrahedron]", "O1": "1 V at 1.71 Å, 1 Ti at 1.95 Å (V–O–Ti 153°) and 1 K at 2.76 Å", "O2": "1 V at 1.70 Å and 1 Ti at 1.94 Å (V–O–Ti 151°)"}, "shortest_distances_of_other_pairs_Å": {"K–Ti": 3.46, "Ti–V": 3.53, "K–V": 3.8}, "lowest_mixture_of_other_formulas": [{"formula": "K3V5O14", "space_group": "P31m", "share_of_atoms": 0.407, "formation_energy_eV_per_atom": -2.544, "structure_is_from": "the Materials Project"}, {"formula": "TiV2O7", "space_group": "Pa-3", "share_of_atoms": 0.37, "formation_energy_eV_per_atom": -2.75, "structure_is_from": "the Materials Project"}, {"formula": "TiO2", "space_group": "I4_1/amd", "share_of_atoms": 0.222, "formation_energy_eV_per_atom": -3.326, "structure_is_from": "the Materials Project"}], "energy_above_that_mixture_meV_per_atom": -14}, "notes_on_the_results": {"notes": ["Through its 6 O, Ti shares corners with 6 V. Through its 4 O, V shares corners with 4 Ti. That count leaves out K.", "The TiO₂ in the mixture lies 14 meV per atom below its usual form, which is in space group P4_2/mnm (COD 9001681).", "The relaxed crystal is itself among the listed phases, one built by analogy with a form of KTi₂P₃O₁₂.", "No moments survive from a start with parallel spins.", "The band gap is indirect, from Γ to the zone-boundary point k = (0.5, 0, 0.5). The least direct gap lies at a point near k = (0.17, 0.17, 0). Here k is in the reciprocal axes of the conventional cell."]}, "run_times": {"relaxation_and_ground_state": ["The learned potential PET-OMat, first guess at the structure, which DFT may not use (36 atoms): 10 s on 4 vCPUs (AMD EPYC).", "r²SCAN single point (36 atoms, 16 k-points, spin-polarised): 32 s on 4 vCPUs (Intel Xeon).", "r²SCAN single point (36 atoms, 108 k-points): 13 s on 16 vCPUs (Intel Xeon).", "r²SCAN relaxation (36 atoms, 16 k-points, 8 steps): 6 s on 16 vCPUs (AMD EPYC).", "r²SCAN single point with band energies, 2 runs (36 atoms, 16 k-points): 16 s (bands at 29 k-points) and 22 s (bands at 28 k-points) on 16 vCPUs (Intel Xeon).", "Together these used 18 vCPU-minutes."]}}